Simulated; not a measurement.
{"formula": "Ba2RhTiO6", "space_group": "Fm-3m", "property": "orbital make-up of the electronic states", "method": {"name": "r²SCAN, with Löwdin's projections of the states", "program": "our DFT code", "known_error": "In our tests on 61 crystals, our DFT code and VASP agreed within 0.05 eV on a centre and 1 point on a share nine times in ten, but another choice of orbitals often changes a share by 10 to 60% of itself, and typically moves a centre by 0.1 eV, or by 0.3 for an early metal's d and 0.7 for a metal's p."}, "notes": ["Our DFT code projects the states on free atoms' orbitals, made orthogonal by Löwdin's method, and our own script averages over energy, so counts and shares are approximate.", "A shell's centre is the mean energy of the middle 80% of its filled states, over all its element's atoms, and its marks are the means around their 10% and 90% points. Its count includes its share of the bonds, so a formally empty shell has one too.", "What a shell has below the lowest energy that is counted, as in the 2s bands of N, O and F, is left out, so its count can be short.", "Energies are from the Fermi level, and states are counted down to −12 eV, or −17 for Ba 5p. A shell may have gaps between its marks, so its centre is a mean and needn't be a level. Weight in a distant band can pull a mark far out, and the centre too.", "Densities of states are of both spins, and are converged to about 5%, except beside narrow peaks and in dips. Those at the Fermi level are averaged over about 0.1 eV, so beside a steep edge they take in its tail.", "The rest of the states lies in shells that aren't named, such as most elements' outer s, or in no orbital, as between the atoms. Most metals' empty p shells aren't projected on, so their neighbours' counts and shares take in part of that weight.", "The empty d shell of Ba is projected on for the shares, and not for the counts.", "The d shell of Ba is wide enough to take in part of the neighbours' states, so its weight at the Fermi level can be too high.", "These states are calculated without spin–orbit coupling, which would split Ba 5p.", "The remaining notes are on the crystal's structure and ground state.", "Without a U, r²SCAN can turn an insulating oxide or halide with moments into a metal.", "r²SCAN can give a metal moments that are too large, or that the real one lacks, and can choose the wrong order."], "caution": "The crystal's structure or ground state is in some doubt; see the notes after the results.", "structure": {"cell": {"a": 7.989}, "sites": [["Ba", "8c", 0.25, 0.25, 0.25], ["Rh", "4a", 0, 0, 0], ["Ti", "4b", 0.5, 0.5, 0.5], ["O", "24e", 0.2526, 0, 0]], "relaxed_in": "r²SCAN", "starting_structure": "a calculated one from the Alexandria database"}, "values": {"filled_shells": {"Ba 5p": {"electrons_per_atom": 5.9, "centre_eV": -10.85, "lower_mark_eV": -11.2, "upper_mark_eV": -8.8}, "Rh 4d": {"electrons_per_atom": 7.0, "centre_eV": -3.47, "lower_mark_eV": -5.9, "upper_mark_eV": -0.3}, "Ti 3d": {"electrons_per_atom": 2.1, "centre_eV": -3.82, "lower_mark_eV": -6.0, "upper_mark_eV": -1.6}, "O 2p": {"electrons_per_atom": 5.1, "centre_eV": -3.04, "lower_mark_eV": -5.5, "upper_mark_eV": -1.1}}, "states_at_the_fermi_level_per_eV_per_atom": 0.35, "mean_states_per_eV_per_atom_in_ranges_from_the_fermi_level": {"−1.5 to 0 eV": 0.49, "−0.3 to 0 eV": 0.48, "0 to 0.3 eV": 0.31, "0 to 1.5 eV": 0.075}, "shares_at_the_fermi_level_percent": {"Rh 4d": 48, "O 2p": 46, "Ba 5d": 3, "Ti 3d": 1, "the rest": 2}, "states_at_the_fermi_level_per_eV_per_atom_of_its_element": {"Ba 5d": 0.048, "Rh 4d": 1.67, "Ti 3d": 0.04, "O 2p": 0.27}}, "ground_state": {"method": "r²SCAN", "program": "our DFT code", "energy_above_hull_meV_per_atom": 12, "magnetic_order": "ferromagnetic"}, "notes_on_the_results": {"notes": ["Within 1.5 eV of the Fermi level the density of states, per eV and atom and averaged over about 0.1 eV, is highest (0.80) at the lower end of that range. Unaveraged, it is under 0.002, as in a gap or a very light band, from about +0.33 to +1.28 eV.", "The remaining notes are on the crystal's structure and ground state.", "The Rh ions lie on a symmetry axis and, by a rough count from the net moment, may have their d level partly filled. Uniform strains that split it led to no clearly lower state, but no run started from a Jahn–Teller distortion that alternates from ion to ion. So r²SCAN could have missed a gap that needs such a distortion, or an order of the orbitals or charges.", "The ground state leaves out spin–orbit coupling, which is strong on Rh, and can change or remove the moments, and with them the order and any gap."]}, "run_times": {"this_property": ["Our DFT code, r²SCAN single point with density of states, 2 runs (10 atoms, 8×8×8 k-mesh, 14×14×14 k-mesh for the density of states, spin-polarised): 15 to 17 s each on 16 vCPUs (AMD EPYC).", "Of these, the runs added for the analysis of the shells (methods run: r²SCAN) used 4.5 vCPU-minutes.", "Of these, the runs added for the analysis of the Fermi level (methods run: r²SCAN) used 4.0 vCPU-minutes.", "A calculation may also rest on runs that weren't added for it."]}}